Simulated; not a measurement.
{"formula": "Cu2Zn3", "space_group": "Fdd2", "property": "orbital make-up of the electronic states", "method": {"name": "r²SCAN, with Löwdin's projections of the states", "program": "our DFT code", "known_error": "In our tests on 61 crystals, our DFT code and VASP agreed within 0.05 eV on a centre and 1 point on a share nine times in ten, but another choice of orbitals often changes a share by 10 to 60% of itself, and typically moves a centre by 0.1 eV, or by 0.3 for an early metal's d and 0.7 for a metal's p."}, "notes": ["Our DFT code projects the states on free atoms' orbitals, made orthogonal by Löwdin's method, and our own script averages over energy, so counts and shares are approximate.", "A shell's centre is the mean energy of the middle 80% of its filled states, over all its element's atoms, and its marks are the means around their 10% and 90% points. Its count includes its share of the bonds, so a formally empty shell has one too.", "In our tests against measurement (in arXiv:1505.05245 and arXiv:2007.11150), r²SCAN put the d states of Zn and Cd 1.6 to 3.2 eV too high.", "Energies are from the Fermi level, and states are counted down to −12 eV, or −17 for Zn 3d. A shell may have gaps between its marks, so its centre is a mean and needn't be a level. Weight in a distant band can pull a mark far out, and the centre too.", "Densities of states are of both spins, and are converged to about 5%, except beside narrow peaks and in dips. Those at the Fermi level are averaged over about 0.1 eV, so beside a steep edge they take in its tail."], "caution": "Some of these results are doubtful; see the notes after them.", "values": {"filled_shells": {"Cu 3d": {"electrons_per_atom": 9.8, "centre_eV": -3.71, "lower_mark_eV": -4.8, "upper_mark_eV": -2.9}, "Zn 3d": {"electrons_per_atom": 10.0, "centre_eV": -8.13, "lower_mark_eV": -8.7, "upper_mark_eV": -7.5}}, "states_at_the_fermi_level_per_eV_per_atom": 0.22, "mean_states_per_eV_per_atom_in_ranges_from_the_fermi_level": {"−1.5 to 0 eV": 0.2, "−0.3 to 0 eV": 0.16, "0 to 0.3 eV": 0.24, "0 to 1.5 eV": 0.24}, "shares_at_the_fermi_level_percent": {"Cu 3d": 12, "Zn 3d": 2, "the rest": 87}, "states_at_the_fermi_level_per_eV_per_atom_of_its_element": {"Cu 3d": 0.063, "Zn 3d": 0.006}}, "structure": {"cell": {"a": 8.758, "b": 12.385, "c": 4.715}, "sites": [["Cu", "16b", 0.0267, 0.2009, 0], ["Zn", "8a", 0, 0, 0.0525], ["Zn", "16b", 0.0451, 0.1015, 0.5351]], "relaxed_in": "r²SCAN", "starting_structure": "a calculated one from the Alexandria database"}, "ground_state": {"method": "r²SCAN", "program": "our DFT code", "energy_above_hull_meV_per_atom": 59, "magnetic_order": "none"}, "notes_on_the_results": {"notes": ["Within 1.5 eV of the Fermi level the density of states, per eV and atom and averaged over about 0.1 eV, is highest (0.32) at the lower end of that range. Within 1.5 eV of the Fermi level it is lowest (0.14) at −0.25 eV.", "The rest of the states lies in shells that aren't named, such as most elements' outer s, or in no orbital, as between the atoms. At the Fermi level it is so large that the named shells are a poor description. Most metals' empty p shells aren't projected on, so their neighbours' counts and shares take in part of that weight."]}, "run_times": {"this_property": ["Our DFT code, r²SCAN single point with density of states (10 atoms, 9×9×9 k-mesh, 17×17×17 k-mesh for the density of states): 76 s on 16 vCPUs (AMD EPYC)."]}}